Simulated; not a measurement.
{"formula": "K2BaCeF8", "space_group": "I-4m2", "property": "electric field gradients and quadrupole couplings", "method": {"name": "r²SCAN", "program": "dft", "known_error": "In our tests on 74 crystals, 83 quadrupole couplings of various elements lay typically 10% from the measured ones, and within 25% four times in five, though small ones can be far off."}, "notes": ["The gradients are for atoms at rest. Vzz is the tensor's principal value of largest size. A coupling is the size of eQVzz/h, for the isotope's tabulated quadrupole moment Q (Stone, IAEA, INDC(NDS)-0833, 2021). A site's number counts its element's sites in the structure's order.", "Spin–orbit coupling is left out, which can move the gradients at and beside Ce. In our tests it moved some heavy elements' by next to nothing, and Bi's in Bi₂Se₃ by over half.", "The remaining notes are on the crystal's structure and ground state.", "The gap of a halide in r²SCAN is typically 25 to 35% too narrow, by our tests."], "structure": {"cell": {"a": 5.986, "c": 11.716}, "sites": [["K", "2a", 0, 0, 0], ["K", "2c", 0, 0.5, 0.25], ["Ba", "2b", 0, 0, 0.5], ["Ce", "2d", 0, 0.5, 0.75], ["F", "16j", 0.2181, 0.2777, 0.6368]], "relaxed_in": "r²SCAN", "starting_structure": "a calculated one from the Alexandria database"}, "values": {"sites": {"K1": {"Vzz_1e21_V_per_m2": -0.84, "asymmetry": 0.0, "Vzz_axis": "along c", "isotope": "39K", "quadrupole_coupling_size_MHz": 1.23, "highest_NQR_line_MHz": 0.614}, "K2": {"Vzz_1e21_V_per_m2": 2.13, "asymmetry": 0.0, "Vzz_axis": "along c", "isotope": "39K", "quadrupole_coupling_size_MHz": 3.11, "highest_NQR_line_MHz": 1.56}, "Ba": {"Vzz_1e21_V_per_m2": -4.44, "asymmetry": 0.0, "isotope": "137Ba", "quadrupole_coupling_size_MHz": 25.4, "highest_NQR_line_MHz": 12.7}, "Ce": {"Vzz_1e21_V_per_m2": -0.29, "asymmetry": 0.0}, "F": {"Vzz_1e21_V_per_m2": 4.1, "asymmetry": 0.06}}}, "ground_state": {"method": "r²SCAN", "program": "dft", "energy_above_hull_meV_per_atom": 3, "magnetic_order": "none"}, "run_times": {"this_property": ["r²SCAN single point with electric field gradients (12 atoms, 200 k-points): 12 s on 4 vCPUs (AMD EPYC)."]}}